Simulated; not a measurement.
{"formula": "Mg5Zn3In3", "space_group": "P1", "property": "orbital make-up of the electronic states", "method": {"name": "r²SCAN, with Löwdin's projections of the states", "program": "our DFT code", "known_error": "In our tests on 61 crystals, our DFT code and VASP agreed within 0.05 eV on a centre and 1 point on a share nine times in ten, but another choice of orbitals often changes a share by 10 to 60% of itself, and typically moves a centre by 0.1 eV, or by 0.3 for an early metal's d and 0.7 for a metal's p."}, "notes": ["Our DFT code projects the states on free atoms' orbitals, made orthogonal by Löwdin's method, and our own script averages over energy, so counts and shares are approximate.", "A shell's centre is the mean energy of the middle 80% of its filled states, over all its element's atoms, and its marks are the means around their 10% and 90% points. Its count includes its share of the bonds, so a formally empty shell has one too.", "In our tests against measurement (in arXiv:1505.05245 and arXiv:2007.11150), r²SCAN put the d states of Zn and Cd 1.6 to 3.2 eV too high.", "Energies are from the Fermi level, and states are counted down to −17 eV. A shell may have gaps between its marks, so its centre is a mean and needn't be a level. Weight in a distant band can pull a mark far out, and the centre too.", "Densities of states are of both spins, and are converged to about 5%, except beside narrow peaks and in dips. Those at the Fermi level are averaged over about 0.1 eV, so beside a steep edge they take in its tail.", "These states are calculated without spin–orbit coupling, which would split In 5p."], "caution": "Some of these results are doubtful; see the notes after them.", "structure": {"cell": {"a": 5.127, "b": 6.166, "c": 8.239, "alpha": 111.97, "beta": 108.21, "gamma": 90.26}, "sites": [["Mg", "1a", 0, 0, 0], ["Mg", "1a", 0.0138, 0.5053, 0.9901], ["Mg", "1a", 0.3501, 0.3493, 0.6988], ["Mg", "1a", 0.3744, 0.8646, 0.7091], ["Mg", "1a", 0.48, 0.0617, 0.3494], ["Zn", "1a", 0.179, 0.4365, 0.3494], ["Zn", "1a", 0.5247, 0.7567, 0.0219], ["Zn", "1a", 0.853, 0.0836, 0.6772], ["In", "1a", 0.5602, 0.3188, 0.1063], ["In", "1a", 0.8043, 0.5624, 0.5925], ["In", "1a", 0.9774, 0.8612, 0.3498]], "relaxed_in": "r²SCAN", "starting_structure": "a calculated one from the Alexandria database"}, "values": {"filled_shells": {"Zn 3d": {"electrons_per_atom": 10.0, "centre_eV": -7.62, "lower_mark_eV": -7.7, "upper_mark_eV": -7.5}, "In 5s": {"electrons_per_atom": 1.6, "centre_eV": -5.46, "lower_mark_eV": -8.4, "upper_mark_eV": -1.6}, "In 5p": {"electrons_per_atom": 3.1, "centre_eV": -2.94, "lower_mark_eV": -6.5, "upper_mark_eV": -0.6}}, "states_at_the_fermi_level_per_eV_per_atom": 0.34, "mean_states_per_eV_per_atom_in_ranges_from_the_fermi_level": {"−1.5 to 0 eV": 0.35, "−0.3 to 0 eV": 0.33, "0 to 0.3 eV": 0.36, "0 to 1.5 eV": 0.34}, "shares_at_the_fermi_level_percent": {"In 5p": 37, "In 5s": 7, "Zn 3d": 1, "the rest": 56}, "states_at_the_fermi_level_per_eV_per_atom_of_its_element": {"Zn 3d": 0.006, "In 5s": 0.083, "In 5p": 0.45}}, "ground_state": {"method": "r²SCAN", "program": "our DFT code", "energy_above_hull_meV_per_atom": 101, "magnetic_order": "none"}, "notes_on_the_results": {"notes": ["Within 1.5 eV of the Fermi level the density of states, per eV and atom and averaged over about 0.1 eV, is highest (0.37) at +0.25 eV. Within 1.5 eV of the Fermi level it is lowest (0.31) at +0.95 eV.", "The rest of the states lies in shells that aren't named, such as most elements' outer s, or in no orbital, as between the atoms. At the Fermi level it is so large that the named shells are a poor description. Most metals' empty p shells aren't projected on, so their neighbours' counts and shares take in part of that weight.", "The remaining notes are on the crystal's structure and ground state.", "The crystal's structure is within 0.1 Å of space group Cm."]}, "run_times": {"this_property": ["Our DFT code, r²SCAN single point with density of states (11 atoms, 240 k-points, 1,512-point k-mesh for the density of states): 4.0 min on 16 vCPUs (Intel Xeon)."]}}